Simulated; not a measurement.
{"title": "The residual resistivity of CoSi (B20) with Si on sites of Co, 12.0 for each 100 of all its sites, which is 24% of its Co sites", "composition, at.%": {"Co": 38.0, "Si": 62.0}, "the perfect crystal": "CoSi (B20), P2_13 (198)", "series": ["The residual resistivity of CoSi (B20) with Si on sites of Co", "The residual resistivity of CoSi (B20) with defects, about 12 for each 100 of all the crystal's sites", "The residual resistivity of silicides with Si on sites of the other element, about 12 for each 100 of all the crystal's sites"], "method": "The Kubo–Greenwood formula, summed by our own script on the levels and velocities of plane-wave PAW DFT in VASP 6.6.1, in r²SCAN, PBEsol and LDA, all on structures that PBEsol relaxed at 400 eV on 2×2×2 k-points. Each method has one self-consistent run on each cell, on 8 other inequivalent k-points, at 400 eV, with a Gaussian smearing of 0.1 eV and the PBE PAW datasets Si and Co. These cells have no spin, since PBEsol, begun with parallel moments, had kept none over 0.15 μB by the end of its relaxation, though its iterations can lose weak ones. A periodic cell conducts perfectly by itself, so each one's conductivity, as a mean over directions, was summed with an added scattering rate η of 0.1 to 0.5 eV (a Lorentzian's half width), and fitted to 1/(ρ + aη) + cη. The result is the cells' mean ρ, and the extrapolation is our own. The atoms are at rest, so it leaves out phonons, as well as grain boundaries, surfaces, spin–orbit coupling and localisation beyond the cell.", "structures found by": "Three supercells of different shapes each had 96 Co and 96 Si sites. In each, 23 random Co atoms were replaced by Si. Each cell was shaken and relaxed on the learned potential PET-MAD, and PBEsol then relaxed its atoms and its cell. The disorder is frozen in, and wasn't annealed. We didn't calculate whether the crystal would hold so much, or would hold it in this form, so a real film may instead have other defects, clusters or a second phase.", "our tests": "We compared about 680 of our results with about 3 defects for each 100 sites, in PBEsol, with the dilute limit by another method and program, which they needn't match exactly. In hosts with ample carriers, about 530 defects with no spin gave a median of 0.99 times that limit, with four fifths between 0.78 and 1.22 times, and all between 0.3 and 2.5. Another 70 weak scatterers, whose limit is under 5 µΩ·cm, gave 0.8 to 2.3 times, and 34 that were run with spin 0.2 to 1.9. In semimetals and other hosts with few carriers, 46 gave 0.1 to 3.3 times. That leaves out the cases that we call unresolved and ten whose guests lay in another place, and no larger amount was compared. The functionals share these errors, so their spread is no bound on them.", "lab check": "This method narrowly passed its lab check on crystals. r²SCAN (or PBEsol, for three with moments) was off by a factor of 1.32 on average, where our limit for passing is 1.35, against the measured residual resistivities of 21 crystals with 2 to 26% of vacancies or solutes. It gave 0.6 to 1.3 times the measured value, but 3.5 times for one nitride whose perfect crystal is unstable. It put in the right order all ten pairs that differ only in amount, and whose measured values differ by over 20%. None had interstitials or exchanged atoms, and none was of NiAl, TiN, Ru, Mo, Rh or Ir.", "doubts": ["Some of these results are doubtful; see the notes after them."], "results": {"r²SCAN": {"the residual resistivity, in µΩ·cm": 273, "the same from each cell alone, µΩ·cm": [295, 248, 276], "the same from η of 0.2 to 0.6 eV, µΩ·cm": 271, "states at the Fermi level, per eV and atom": 0.38, "the perfect crystal's states there": 0.15}, "PBEsol": {"the residual resistivity, in µΩ·cm": 252, "the same from each cell alone, µΩ·cm": [271, 231, 254], "the same from η of 0.2 to 0.6 eV, µΩ·cm": 251, "states at the Fermi level, per eV and atom": 0.41, "the perfect crystal's states there": 0.16}, "LDA": {"the residual resistivity, in µΩ·cm": 249, "the same from each cell alone, µΩ·cm": [268, 229, 252], "the same from η of 0.2 to 0.6 eV, µΩ·cm": 248, "states at the Fermi level, per eV and atom": 0.41, "the perfect crystal's states there": 0.17}}, "the methods' range, as % of their mean": 9, "the resistivity over the number of defects for each 100 of all the sites, µΩ·cm": {"r²SCAN": 23, "PBEsol": 21, "LDA": 21}, "each element's rough share of the states at the Fermi level within the atoms' spheres, in r²SCAN, %": {"Co": 85, "Si": 15}, "the relaxed cells, in PBEsol": {"density, g/cm³": 5.54, "the perfect crystal's density, g/cm³": 6.85, "swelling over the perfect crystal with as many sites, % by volume (unsure by 0.5 points or more)": 13.2, "the largest principal strain of any cell against the perfect crystal, at equal volumes, % (unsure by up to 2 points)": 8.7, "rms move of the atoms from their sites, Å": 0.73, "shortest and typical distance from an atom of the first element to the nearest of the second, Å": {"Co–Co": [2.44, 2.64], "Co–Si": [2.09, 2.26], "Si–Si": [2.27, 2.47]}}, "the first cell": {"vectors, Å": [[-0.027, -9.026, -8.627], [-0.509, -9.965, 9.57], [-13.267, -0.402, 0.362]], "atoms, Å": [["Si", -5.92, -13.14, 5.22], ["Si", -5.52, -10.97, 4.35], ["Si", -6.03, -13.34, 2.13], ["Si", -7.95, -12.42, 3.7], ["Si", -7.46, -11.19, 1.35], ["Si", -8.73, -8.19, -3.72], ["Si", -7.67, -5.84, -0.8], ["Si", -5.36, -6.06, -0.16], ["Si", -6.4, -9.02, -2.32], ["Si", -8.72, -8.23, -1.06], ["Si", -6.29, -6.26, -4.15], ["Si", -6.47, -8.22, 4.14], ["Si", -5.42, -5.89, 4.44], ["Si", -6.21, -9.06, 1.86], ["Si", -8.83, -8.42, 3.7], ["Si", -7.76, -6.99, 1.51], ["Si", -5.33, -14.73, 0.14], ["Si", -7.32, -9.92, 7.52], ["Si", -8.34, -16.9, -0.35], ["Si", -7.47, -6.79, 6.0], ["Si", -5.61, -3.32, 0.02], ["Si", -5.25, -0.82, 0.08], ["Si", -4.98, -5.16, -2.36], ["Si", -8.89, -3.44, -0.99], ["Si", -7.81, -12.47, 6.77], ["Si", -5.69, -10.65, -4.4], ["Si", -6.5, -4.7, 2.18], ["Si", -8.57, -3.96, 3.61], ["Si", -7.8, -2.68, 1.26], ["Si", -5.44, -10.29, -0.17], ["Si", -6.29, -13.48, -2.08], ["Si", -8.48, -12.65, -0.69], ["Si", -7.77, -11.44, -2.96], ["Si", -9.15, -9.48, -6.62], ["Si", -5.24, -17.31, 1.81], ["Si", -4.85, -15.24, 4.13], ["Si", -6.35, -9.38, -6.47], ["Si", -7.81, -7.41, -6.23], ["Si", -7.27, -15.71, 1.62], ["Si", -3.67, -9.54, 5.22], ["Si", -0.89, -11.21, 2.16], ["Si", -0.96, -10.25, 4.44], ["Si", -1.68, -13.46, 1.98], ["Si", -3.7, -12.57, 3.52], ["Si", -3.19, -10.98, 1.16], ["Si", -2.32, -6.04, -1.87], ["Si", -13.14, -5.0, -0.48], ["Si", -2.02, -8.92, -2.63], ["Si", -4.27, -8.0, -1.37], ["Si", -1.9, -6.13, -4.31], ["Si", -1.07, -6.42, 0.76], ["Si", -1.07, -5.85, 4.18], ["Si", -1.84, -8.96, 2.06], ["Si", -3.89, -8.16, 3.26], ["Si", -3.37, -6.7, 1.23], ["Si", -5.64, -8.77, 6.28], ["Si", -0.86, -14.64, -0.02], ["Si", -1.71, -8.88, 6.64], ["Si", -3.98, -16.9, -0.69], ["Si", -3.17, -6.56, 5.67], ["Si", -4.42, -10.97, 7.46], ["Si", -1.75, -10.38, 8.71], ["Si", -1.3, -3.5, -2.57], ["Si", -3.26, -3.95, -0.83], ["Si", -2.91, -11.75, 5.73], ["Si", -3.45, -10.28, -5.43], ["Si", -0.34, -1.52, 1.36], ["Si", -1.17, -10.57, -4.88], ["Si", -2.09, -4.22, 1.81], ["Si", -4.23, -3.84, 3.41], ["Si", -3.03, -1.69, 0.81], ["Si", -1.08, -10.03, -0.46], ["Si", -1.85, -13.39, -2.23], ["Si", -4.01, -12.53, -0.84], ["Si", -3.3, -11.3, -3.04], ["Si", -1.13, -15.96, 2.17], ["Si", -13.77, -15.18, 4.86], ["Si", -2.14, -8.3, -7.16], ["Si", -4.5, -7.89, -5.36], ["Si", -3.51, -15.61, 1.58], ["Si", -11.58, -10.44, 4.3], ["Si", -9.76, -11.29, 2.19], ["Si", -8.84, -10.88, 5.28], ["Si", -10.61, -13.56, 2.42], ["Si", -12.42, -13.05, 4.1], ["Si", -12.15, -11.08, 1.36], ["Si", -11.28, -5.12, -2.09], ["Si", -9.22, -5.92, -2.92], ["Si", -10.06, -6.17, -0.07], ["Si", -10.92, -9.12, -2.36], ["Si", -13.14, -8.08, -1.2], ["Si", -12.08, -7.4, -3.62], ["Si", -9.95, -6.02, 4.33], ["Si", -10.97, -9.06, 2.23], ["Si", -13.06, -8.26, 3.6], ["Si", -11.99, -6.93, 1.44], ["Si", -10.0, -15.94, -1.93], ["Si", -9.67, -14.84, 0.42], ["Si", -10.71, -9.31, 6.92], ["Si", -12.91, -17.29, -0.23], ["Si", -12.28, -6.96, 5.92], ["Si", -9.51, -10.09, 9.25], ["Si", -10.66, -13.29, 6.29], ["Si", -12.59, -2.63, -0.89], ["Si", -12.04, -11.41, 6.68], ["Si", -11.89, -10.89, -5.2], ["Si", -9.72, -10.48, -4.14], ["Si", -10.87, -4.71, 2.22], ["Si", -13.12, -4.11, 3.66], ["Si", -11.21, -1.74, 0.84], ["Si", -9.93, -10.35, -0.2], ["Si", -10.8, -13.54, -1.95], ["Si", -12.9, -12.78, -0.59], ["Si", -12.2, -11.58, -2.8], ["Si", -9.99, -6.62, -5.21], ["Si", -9.16, -14.4, 4.71], ["Si", -11.46, -18.1, 2.13], ["Si", -0.13, -8.19, -5.68], ["Si", -11.74, -15.61, 1.92], ["Co", -8.39, -13.29, 1.51], ["Co", -7.37, -10.18, 3.42], ["Co", -5.2, -11.2, 2.13], ["Co", -3.92, -6.69, -3.54], ["Co", -6.55, -8.03, -0.2], ["Co", -8.77, -9.29, 1.42], ["Co", -7.66, -6.17, 3.71], ["Co", -5.55, -6.91, 2.36], ["Co", -8.71, -8.77, 6.06], ["Co", -7.5, -14.76, -0.58], ["Co", -5.27, -15.6, -1.95], ["Co", -7.35, -18.16, 1.23], ["Co", -7.31, -4.75, -2.78], ["Co", -7.18, -1.71, -0.72], ["Co", -5.12, -2.94, -2.09], ["Co", -8.66, -4.84, 1.19], ["Co", -7.75, -10.71, -5.27], ["Co", -5.02, -2.27, 2.0], ["Co", -6.46, -12.82, -4.25], ["Co", -8.7, -13.86, -2.81], ["Co", -7.67, -10.36, -0.93], ["Co", -5.48, -11.31, -2.19], ["Co", -6.22, -12.49, 0.02], ["Co", -7.04, -14.55, 3.69], ["Co", -6.62, -8.41, -4.47], ["Co", -3.92, -13.34, 1.31], ["Co", -1.41, -12.41, 4.04], ["Co", -4.29, -9.25, -3.37], ["Co", -0.12, -5.57, -2.8], ["Co", -2.13, -7.89, -0.48], ["Co", -4.05, -8.9, 1.11], ["Co", -3.22, -5.91, 3.43], ["Co", -1.88, -8.12, 4.29], ["Co", -3.06, -14.66, -0.78], ["Co", -1.03, -15.7, -2.11], ["Co", -1.9, -16.83, 0.17], ["Co", -3.84, -13.89, 5.72], ["Co", -0.98, -11.08, 6.7], ["Co", -1.35, -2.87, -0.12], ["Co", -4.36, -4.71, 1.29], ["Co", -2.07, -12.6, -4.51], ["Co", -4.1, -13.46, -3.02], ["Co", -3.27, -10.21, -1.08], ["Co", -1.07, -11.2, -2.38], ["Co", -1.79, -12.3, 0.0], ["Co", -3.86, -9.7, 9.22], ["Co", -2.71, -14.68, 3.47], ["Co", -2.26, -8.39, -4.84], ["Co", -12.81, -13.41, 1.63], ["Co", -10.28, -12.29, 4.22], ["Co", -13.18, -9.58, -3.29], ["Co", -10.88, -8.25, -0.11], ["Co", -13.19, -8.87, 1.24], ["Co", -12.12, -6.17, 3.67], ["Co", -9.89, -6.97, 2.27], ["Co", -10.89, -8.23, 4.68], ["Co", -12.83, -9.32, 6.0], ["Co", -11.89, -14.97, -0.56], ["Co", -10.59, -16.96, 0.28], ["Co", -12.97, -13.53, 6.28], ["Co", -11.85, -10.25, 8.69], ["Co", -9.83, -11.39, 7.39], ["Co", -11.0, -4.06, 0.02], ["Co", -13.17, -5.05, 1.61], ["Co", -9.87, -2.59, 2.42], ["Co", -10.91, -12.84, -4.19], ["Co", -13.02, -13.82, -2.75], ["Co", -12.19, -10.43, -0.87], ["Co", -9.89, -11.47, -2.09], ["Co", -10.69, -12.55, 0.28], ["Co", -13.17, -8.75, -7.57], ["Co", -12.08, -6.87, -5.88], ["Co", -9.37, -15.49, 2.67]]}, "notes_on_the_results": {"doubts": ["In the relaxation up to 57% of a cell's atoms on sites moved by over 0.6 Å, so the lattice has partly rebuilt itself, and the name says only how it began.", "A cell changed its shape by 9%, which a film's surroundings might not allow.", "A relaxation stopped early, with forces of up to 0.32 eV/Å and pressures of up to 0.2 GPa."]}, "run_times": ["relaxations with the learned potential PET-MAD, and not DFT, 4 runs (192 atoms): 34 to 177 s each on 4 vCPUs (AMD EPYC).", "PBEsol test for moments, in VASP, 4 runs (192 atoms): 1,492 to 2,547 s each on 32 vCPUs (AMD EPYC).", "PBEsol relaxation, in VASP, 12 runs (192 atoms): 1,116 to 4,512 s each on 32 vCPUs (AMD EPYC, Intel Xeon).", "r²SCAN single point with optical matrix elements, in VASP, 6 runs (192 atoms): 1,678 to 3,303 s each on 32 vCPUs (AMD EPYC).", "PBEsol single point with optical matrix elements, in VASP, 6 runs (192 atoms): 1,399 to 1,999 s each on 32 vCPUs (AMD EPYC, Intel Xeon).", "LDA single point with optical matrix elements, in VASP, 6 runs (192 atoms): 865 to 1,768 s each on 32 vCPUs (AMD EPYC, Intel Xeon)."]}